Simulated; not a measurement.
{"material": "amorphous SiO₂/largely crystalline HfO₂ with an oxide layer of 50% Lu and 50% Y", "family": "dipole layers between amorphous silica and largely crystalline hafnia", "design": {"dopant": "Lu", "codopant": "Y", "share": 50}, "added_cations_1e14_per_cm2": {"Lu": 3.63, "Y": 3.63}, "method": "Learned potentials made this structure. NEP89 quenched the two films, and PET-MAD relaxed them, and then, with every mass set to 25 u, melted the middle of the stack at 5000 K, held it at 3200 K for 4.5 ps, cooled it to 1400 K in 9 ps and then to 100 K, and relaxed it. r²SCAN at 500 eV (PAW, Γ point, dipole correction) then relaxed it for up to 12 steps, towards 0.12 eV/Å. Atoms tagged 0 stayed where the potentials put them, and those tagged 2 moved as one body. The undoped stacks' and crystalline oxides' values were calculated beforehand in the DFT code, with the same PAW files. A threshold shift is the vacuum step of a blank, which is the same stack with a layer of HfO₂, less this stack's.", "check_against_measurements": "This method missed its check: for six elements, differences between mean shifts were 0.32 V off, where 0.25 was allowed and predicting no change gives 0.44. That supports a large change's direction, and not its size. The other quantities are unchecked. No measured shift was compared for Lu. Measured with Y alone, in other stacks: −0.14 V for 0.1 nm of its oxide, and −0.22 V for 0.7 nm (Zheng et al., IEEE Transactions on Electron Devices, 2022).", "limits": "There is no silicon channel, gate metal or fixed charge, and the layer was put at the interface by hand. The potentials have no explicit long-range electrostatics. PET-MAD's energies favour large dipoles more than r²SCAN's do, so it probably exaggerates differences between layers. The slab's free faces can set its gap. The melt's height is fixed by an assumed volume for each oxide, which the added thickness mostly repeats.", "note": "This is one small glass. Its step scatters from glass to glass by 0.6 to 1.2 V, depending on the layer, so only the mean of many is a prediction. A state's shares are as the DFT code divides it among the atoms, and another division would give other shares.", "zero_of_the_shifts": "The blank only adds HfO₂ to HfO₂, which should shift nothing, yet its vacuum step lies 0.26 ± 0.05 V from that of the stack with no layer, for an unknown cause. So the zero of these shifts is unsure by about that much, and those from the blank were mostly more negative than the measured ones.", "threshold_shift_of_all_cells_V": {"mean": -0.373, "standard_error": 0.077, "cells": 128, "mean_from_the_stack_with_no_layer": -0.108}, "r2SCAN": {"vacuum_step_hafnia_less_silica_eV": -1.115, "slab_gap_eV": 4.011, "highest_filled_state_shares": {"O": 0.94, "Si": 0.0, "Hf": 0.04, "Lu": 0.01, "Y": 0.01}, "lowest_empty_state_shares": {"O": 0.4, "Si": 0.0, "Hf": 0.59, "Lu": 0.0, "Y": 0.0}, "threshold_shift_V": -0.41, "largest_force_left_eV_per_angstrom": 0.069, "dopants": {"Lu": {"effective_coordination_number": 4.11, "oxygen_bond_angstrom": 2.123, "share_of_its_oxygens_on_Si": 0.38, "share_of_its_oxygens_on_Hf": 0.38}, "Y": {"effective_coordination_number": 5.79, "oxygen_bond_angstrom": 2.283, "share_of_its_oxygens_on_Si": 0.24, "share_of_its_oxygens_on_Hf": 0.71}}, "Si_O_Si_bridges": 43, "oxygens_on_one_Si": 10, "O_O_bonds": 0}, "structure_from_the_learned_potentials": {"cell_angstrom": [10.5, 10.5, 29.0], "elements": "O Si Si O O O Si O O O O Si O Si Si O Si Si O O O Si Si O O O O O O O O O Si O O O Si Si O O O Si O O O O Si O Si O Si O O O O Si O O Si Si O O Si Si O O Si O Si O O O Hf O O Hf O O Hf O O O Hf Hf Hf O O Hf O O Hf O O Hf O O O Hf O O O O O O Hf Hf O O O O O O O O O O O Hf Hf O O O O O O Hf Hf O O Hf O O Hf Hf Hf O O O O Hf O Hf Hf Hf Lu O O O O O Y Y Lu O Lu Lu O O O O O Y Y O", "tags": "11011110011110101111101110110111100101000000001100000110011111001001000012212211222112212211122211111112211121121222122111212212221122222111122111111111111111111111", "positions_angstrom": [[1.579, 2.562, 9.407], [1.563, 7.784, 9.163], [0.545, 3.571, 8.764], [0.886, 1.914, 11.847], [0.017, 4.537, 10.004], [8.06, 4.694, 12.471], [4.895, 2.094, 11.669], [4.433, 6.752, 5.177], [5.133, 9.379, 5.673], [0.019, 9.888, 12.344], [4.853, 5.511, 9.382], [10.039, 6.072, 10.211], [9.007, 7.926, 13.195], [8.955, 9.348, 6.813], [3.538, 0.266, 13.586], [5.259, 4.156, 5.233], [8.997, 10.012, 16.741], [9.792, 8.482, 11.916], [2.232, 5.59, 13.943], [5.391, 1.443, 10.264], [5.73, 5.732, 12.242], [8.358, 6.497, 8.067], [3.18, 9.639, 10.894], [5.985, 3.114, 12.239], [3.41, 2.786, 11.448], [4.256, 7.725, 7.614], [8.519, 6.289, 9.708], [7.396, 5.537, 15.091], [6.817, 6.023, 7.99], [9.1, 1.622, 13.115], [9.164, 8.85, 10.454], [4.786, 0.998, 12.856], [5.645, 0.066, 9.439], [9.848, 2.943, 7.789], [9.446, 10.3, 8.027], [3.191, 9.547, 12.516], [4.066, 5.213, 5.611], [2.113, 2.007, 10.818], [5.896, 3.523, 7.643], [5.955, 1.586, 5.717], [10.474, 4.151, 5.5], [6.244, 3.152, 6.097], [1.408, 8.662, 7.85], [2.59, 8.597, 5.61], [10.284, 9.016, 5.888], [8.441, 7.936, 7.387], [6.635, 4.502, 11.677], [9.411, 0.917, 10.493], [6.064, 0.06, 6.331], [7.864, 3.404, 5.91], [1.165, 8.214, 6.317], [2.559, 4.74, 5.163], [1.379, 4.453, 7.666], [7.208, 10.174, 9.563], [2.679, 0.57, 10.406], [1.242, 4.994, 6.114], [0.971, 6.608, 6.146], [2.564, 6.54, 9.248], [10.05, 0.978, 12.03], [8.827, 10.216, 9.589], [4.628, 9.454, 10.137], [6.84, 4.203, 10.069], [9.262, 3.897, 6.575], [3.867, 6.323, 8.404], [1.988, 8.642, 10.443], [5.434, 0.229, 7.831], [4.122, 8.143, 6.016], [0.175, 7.018, 9.08], [6.134, 4.733, 8.704], [9.126, 5.378, 7.217], [7.634, 10.082, 6.174], [3.843, 5.244, 7.21], [3.777, 2.248, 18.421], [5.561, 7.602, 22.02], [5.56, 10.325, 21.827], [0.34, 2.148, 18.199], [9.06, 7.602, 22.019], [7.312, 5.116, 23.782], [0.339, 7.698, 17.603], [0.24, 6.989, 15.87], [9.063, 10.325, 21.827], [0.31, 2.675, 23.832], [9.061, 3.823, 23.408], [8.984, 4.976, 19.711], [6.098, 4.589, 16.261], [3.81, 5.116, 23.782], [9.059, 2.351, 22.019], [3.701, 7.548, 18.097], [3.81, 7.924, 23.834], [7.31, 2.674, 23.837], [9.062, 10.087, 19.768], [9.383, 3.437, 18.521], [5.753, 7.877, 14.064], [9.062, 9.072, 23.41], [0.311, 7.924, 23.833], [0.312, 10.367, 23.784], [8.807, 8.79, 17.869], [2.19, 5.068, 19.702], [3.925, 6.289, 19.948], [5.408, 0.893, 18.163], [0.614, 2.05, 16.27], [9.073, 0.735, 17.91], [0.286, 8.922, 19.603], [0.31, 5.117, 23.782], [2.061, 3.822, 23.408], [7.338, 7.462, 18.584], [3.79, 8.939, 19.713], [7.364, 0.916, 20.122], [7.31, 10.365, 23.784], [3.807, 0.944, 20.192], [4.498, 4.528, 15.157], [9.062, 5.076, 21.824], [3.851, 3.74, 19.917], [2.062, 10.325, 21.827], [5.561, 5.076, 21.826], [5.561, 2.351, 22.021], [0.187, 1.009, 20.118], [5.561, 3.823, 23.409], [7.31, 6.487, 22.308], [1.758, 3.477, 18.6], [0.017, 9.675, 16.331], [0.327, 5.758, 20.234], [2.061, 2.35, 22.019], [7.335, 8.916, 19.987], [3.811, 2.675, 23.835], [3.81, 1.236, 22.31], [5.562, 4.807, 19.667], [7.311, 7.924, 23.836], [2.06, 5.076, 21.825], [2.061, 9.072, 23.409], [5.41, 3.522, 17.981], [1.97, 6.382, 18.161], [0.31, 6.486, 22.308], [5.562, 9.072, 23.41], [0.309, 1.236, 22.309], [2.06, 7.602, 22.017], [3.811, 10.366, 23.785], [2.059, 0.863, 18.286], [9.094, 6.39, 18.281], [2.048, 9.988, 19.71], [6.006, 5.976, 17.93], [7.31, 1.236, 22.31], [3.81, 6.487, 22.308], [5.534, 10.102, 19.679], [0.267, 6.146, 14.004], [7.256, 3.771, 19.847], [7.7, 10.066, 15.852], [2.182, 8.867, 17.702], [10.448, 4.17, 14.474], [5.695, 8.641, 18.005], [7.296, 2.242, 18.231], [5.67, 9.124, 15.744], [8.57, 3.354, 14.212], [3.891, 10.075, 15.004], [4.145, 6.365, 14.22], [7.289, 6.701, 13.389], [7.273, 6.258, 20.203], [2.361, 1.287, 14.021], [4.147, 7.361, 16.176], [3.274, 2.261, 16.505], [10.475, 6.872, 11.605], [2.117, 3.392, 14.955], [2.0, 0.285, 16.126], [7.358, 3.042, 16.084]]}, "structure_after_r2SCAN": {"cell_angstrom": [10.5, 10.5, 29.0], "elements": "O Si Si O O O Si O O O O Si O Si Si O Si Si O O O Si Si O O O O O O O O O Si O O O Si Si O O O Si O O O O Si O Si O Si O O O O Si O O Si Si O O Si Si O O Si O Si O O O Hf O O Hf O O Hf O O O Hf Hf Hf O O Hf O O Hf O O Hf O O O Hf O O O O O O Hf Hf O O O O O O O O O O O Hf Hf O O O O O O Hf Hf O O Hf O O Hf Hf Hf O O O O Hf O Hf Hf Hf Lu O O O O O Y Y Lu O Lu Lu O O O O O Y Y O", "tags": "11011110011110101111101110110111100101000000001100000110011111001001000012212211222112212211122211111112211121121222122111212212221122222111122111111111111111111111", "positions_angstrom": [[1.61, 2.573, 9.395], [1.535, 7.743, 9.131], [0.545, 3.571, 8.764], [0.881, 1.921, 11.805], [0.004, 4.508, 10.01], [8.143, 4.613, 12.402], [4.929, 2.027, 11.643], [4.433, 6.752, 5.177], [5.133, 9.379, 5.673], [0.092, 9.842, 12.265], [4.858, 5.512, 9.385], [10.036, 6.045, 10.165], [8.999, 7.902, 13.089], [8.955, 9.348, 6.813], [3.597, 0.1, 13.461], [5.259, 4.156, 5.233], [8.983, 9.658, 16.478], [9.823, 8.458, 11.85], [2.288, 5.35, 13.63], [5.39, 1.398, 10.224], [5.785, 5.609, 12.201], [8.358, 6.497, 8.067], [3.175, 9.577, 10.806], [6.062, 3.013, 12.199], [3.443, 2.734, 11.45], [4.256, 7.725, 7.614], [8.513, 6.283, 9.708], [7.351, 5.386, 15.047], [6.817, 6.023, 7.99], [9.105, 1.471, 13.066], [9.22, 8.821, 10.382], [4.837, 0.893, 12.792], [5.655, 0.021, 9.419], [9.848, 2.943, 7.789], [9.446, 10.3, 8.027], [3.276, 9.384, 12.405], [4.066, 5.213, 5.611], [2.133, 1.985, 10.798], [5.896, 3.523, 7.643], [5.955, 1.586, 5.717], [10.474, 4.151, 5.5], [6.244, 3.152, 6.097], [1.408, 8.662, 7.85], [2.59, 8.597, 5.61], [10.284, 9.016, 5.888], [8.441, 7.936, 7.387], [6.709, 4.402, 11.634], [9.422, 0.898, 10.458], [6.064, 0.06, 6.331], [7.864, 3.404, 5.91], [1.165, 8.214, 6.317], [2.559, 4.74, 5.163], [1.379, 4.453, 7.666], [7.211, 10.116, 9.564], [2.668, 0.533, 10.402], [1.242, 4.994, 6.114], [0.971, 6.608, 6.146], [2.559, 6.52, 9.243], [10.093, 0.917, 11.973], [8.83, 10.195, 9.569], [4.614, 9.401, 10.044], [6.876, 4.154, 10.024], [9.262, 3.897, 6.575], [3.867, 6.323, 8.404], [1.942, 8.619, 10.397], [5.434, 0.229, 7.831], [4.122, 8.143, 6.016], [0.168, 6.942, 8.992], [6.134, 4.733, 8.704], [9.126, 5.378, 7.217], [7.634, 10.082, 6.174], [3.843, 5.244, 7.21], [3.746, 1.873, 18.159], [5.547, 7.147, 21.743], [5.546, 9.87, 21.55], [0.314, 1.768, 17.952], [9.047, 7.146, 21.742], [7.299, 4.66, 23.505], [0.335, 7.322, 17.351], [0.286, 6.685, 15.59], [9.049, 9.87, 21.55], [0.296, 2.22, 23.555], [9.047, 3.367, 23.132], [8.967, 4.584, 19.432], [6.032, 4.283, 16.048], [3.796, 4.661, 23.505], [9.045, 1.896, 21.742], [3.69, 7.161, 17.847], [3.796, 7.469, 23.557], [7.296, 2.219, 23.56], [9.04, 9.677, 19.492], [9.357, 3.049, 18.256], [5.751, 7.759, 13.893], [9.048, 8.616, 23.133], [0.298, 7.468, 23.556], [0.298, 9.911, 23.507], [8.764, 8.403, 17.555], [2.167, 4.675, 19.436], [3.899, 5.881, 19.707], [5.378, 0.491, 17.854], [0.568, 1.723, 16.024], [9.065, 0.355, 17.666], [0.254, 8.52, 19.31], [0.296, 4.661, 23.505], [2.048, 3.366, 23.131], [7.319, 7.063, 18.313], [3.774, 8.539, 19.45], [7.331, 0.5, 19.835], [7.297, 9.909, 23.507], [3.794, 0.529, 19.91], [4.486, 4.253, 14.886], [9.049, 4.62, 21.547], [3.83, 3.335, 19.66], [2.048, 9.869, 21.55], [5.548, 4.621, 21.549], [5.548, 1.896, 21.744], [0.185, 0.588, 19.85], [5.548, 3.367, 23.132], [7.296, 6.032, 22.031], [1.729, 3.084, 18.369], [-0.002, 9.328, 16.068], [0.309, 5.361, 19.96], [2.048, 1.895, 21.742], [7.346, 8.489, 19.727], [3.797, 2.22, 23.558], [3.797, 0.78, 22.033], [5.532, 4.406, 19.41], [7.298, 7.468, 23.559], [2.046, 4.62, 21.548], [2.047, 8.616, 23.132], [5.379, 3.148, 17.711], [1.963, 5.993, 17.893], [0.296, 6.031, 22.03], [5.548, 8.617, 23.133], [0.296, 0.78, 22.032], [2.047, 7.147, 21.74], [3.797, 9.91, 23.508], [2.046, 0.489, 18.002], [9.084, 6.008, 18.012], [2.032, 9.59, 19.415], [5.892, 5.635, 17.706], [7.296, 0.781, 22.033], [3.796, 6.032, 22.031], [5.524, 9.712, 19.401], [0.344, 5.883, 13.721], [7.23, 3.37, 19.553], [7.682, 9.807, 15.608], [2.162, 8.489, 17.46], [10.515, 3.952, 14.32], [5.687, 8.272, 17.786], [7.271, 1.864, 17.942], [5.641, 8.935, 15.615], [8.604, 3.196, 14.126], [3.897, 9.905, 14.877], [4.203, 6.122, 13.943], [7.347, 6.614, 13.371], [7.26, 5.843, 19.922], [2.352, 1.058, 13.804], [4.137, 7.07, 15.928], [3.236, 1.991, 16.262], [10.524, 6.858, 11.522], [2.132, 3.135, 14.73], [1.92, -0.027, 15.85], [7.335, 2.775, 15.86]]}, "run_times": ["melt and quench of 2 cells with the learned potential PET-MAD, 64 runs (164 atoms): 2,047 to 5,212 s each on 4 vCPUs (AMD EPYC, Intel Xeon).", "r²SCAN relaxation, 128 runs (164 atoms): 135 to 1,045 s each on 16 vCPUs (AMD EPYC, Intel Xeon).", "HSE06 single point, 4 runs (164 atoms): 810 to 1,024 s each on 16 vCPUs (Intel Xeon)."]}